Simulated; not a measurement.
{"formula": "K2Mn(OH)6", "space_group": "R-3", "property": "Bader charges", "method": {"name": "r²SCAN+U (U = 1.7 eV on Mn), with Bader's analysis of the density", "program": "our DFT code", "known_error": "In our tests on over 100 crystals, our DFT code's and VASP's mean charges of an element differed by 0.01 e in the median, and by about 0.3 e at most, in perchlorates, where our DFT code's match a calculation with all the electrons."}, "notes": ["A Bader charge is not an oxidation state: in a salt it's usually smaller, and in an alloy it also counts how the atoms share the space.", "Our own script averages the atoms' charges, and gives any maximum of the density on a bond between two like atoms of a non-metal or metalloid to those atoms.", "The remaining notes are on the crystal's structure and ground state.", "In our tests on oxides, the gap in r²SCAN with a U missed measured ones by 0.5 eV on average, and was about as often too wide as too narrow.", "r²SCAN+U can choose the wrong magnetic order, or give one to a crystal that really has none."], "structure": {"cell": {"a": 6.353, "c": 12.38}, "sites": [["K", "6c", 0, 0, 0.2885], ["Mn", "3a", 0, 0, 0], ["O", "18f", 0.0556, 0.4699, 0.7554], ["H", "18f", 0.0229, 0.5784, 0.7988]], "relaxed_in": "r²SCAN+U (U = 1.7 eV on Mn)", "starting_structure": "a calculated one from the Open Quantum Materials Database"}, "values": {"mean_charges_e": {"K": 0.87, "Mn": 2.05, "O": -1.21, "H": 0.58}, "mean_basin_volumes_Å3": {"K": 17.9, "Mn": 6.7, "O": 15.0, "H": 2.0}}, "ground_state": {"method": "r²SCAN+U", "program": "our DFT code", "energy_above_hull_meV_per_atom": 0, "magnetic_order": "antiferromagnetic"}, "run_times": {"this_property": ["Our DFT code, r²SCAN+U single point with Bader charges (30 atoms, 200 k-points, spin-polarised): 25 s on 16 vCPUs (Intel Xeon)."]}}